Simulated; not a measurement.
{"formula": "Sr5PbBr12", "space_group": "C2/m", "property": "electric field gradients and quadrupole couplings", "method": {"name": "r²SCAN+rVV10", "program": "dft", "known_error": "In our tests on 74 crystals, 83 quadrupole couplings of various elements lay typically 10% from the measured ones, and within 25% four times in five, though small ones can be far off."}, "notes": ["The gradients are for atoms at rest. Vzz is the tensor's principal value of largest size. A coupling is the size of eQVzz/h, for the isotope's tabulated quadrupole moment Q (Stone, IAEA, INDC(NDS)-0833, 2021). A site's number counts its element's sites in the structure's order.", "Spin–orbit coupling is left out, which can move the gradients at and beside Pb. In our tests it moved some heavy elements' by next to nothing, and Bi's in Bi₂Se₃ by over half.", "We haven't compared a gradient at Pb with measurement, so the known error doesn't cover it.", "The remaining notes are on the crystal's structure and ground state.", "Without spin–orbit coupling, the gap in r²SCAN+rVV10 of a halide of Tl or Pb is typically about 10% too narrow.", "With spin–orbit coupling a gap in r²SCAN+rVV10 is usually too narrow, so it needn't be nearer the real one than the gap without."], "structure": {"cell": {"a": 7.884, "b": 13.655, "c": 12.348, "beta": 102.29}, "sites": [["Sr", "2a", 0, 0, 0], ["Sr", "4g", 0, 0.3335, 0], ["Sr", "4h", 0, 0.1667, 0.5], ["Pb", "2d", 0, 0.5, 0.5], ["Br", "4i", 0.2108, 0, 0.6286], ["Br", "4i", 0.3759, 0, 0.1284], ["Br", "8j", 0.1236, 0.1668, 0.8712], ["Br", "8j", 0.2089, 0.334, 0.6285]], "relaxed_in": "r²SCAN+rVV10", "starting_structure": "a calculated one from the Alexandria database"}, "values": {"sites": {"Sr1": {"Vzz_1e21_V_per_m2": 3.02, "asymmetry": 0.06, "isotope": "87Sr", "quadrupole_coupling_size_MHz": 22.3, "highest_NQR_line_MHz": 3.71}, "Sr2": {"Vzz_1e21_V_per_m2": 3.02, "asymmetry": 0.03, "isotope": "87Sr", "quadrupole_coupling_size_MHz": 22.3, "highest_NQR_line_MHz": 3.71}, "Sr3": {"Vzz_1e21_V_per_m2": 3.22, "asymmetry": 0.0, "isotope": "87Sr", "quadrupole_coupling_size_MHz": 23.8, "highest_NQR_line_MHz": 3.96}, "Pb": {"Vzz_1e21_V_per_m2": 8.42, "asymmetry": 0.0}, "Br1": {"Vzz_1e21_V_per_m2": 7.76, "asymmetry": 0.49, "Vzz_axis": "towards a neighbouring Pb", "isotope": "79Br", "quadrupole_coupling_size_MHz": 57.9, "highest_NQR_line_MHz": 30.1}, "Br2": {"Vzz_1e21_V_per_m2": -2.8, "asymmetry": 0.01, "Vzz_axis": "at 59° to its shortest bond (to Sr)", "isotope": "79Br", "quadrupole_coupling_size_MHz": 20.9, "highest_NQR_line_MHz": 10.4}, "Br3": {"Vzz_1e21_V_per_m2": -2.47, "asymmetry": 0.01, "Vzz_axis": "at 59° to its shortest bond (to Sr)", "isotope": "79Br", "quadrupole_coupling_size_MHz": 18.4, "highest_NQR_line_MHz": 9.21}, "Br4": {"Vzz_1e21_V_per_m2": 7.77, "asymmetry": 0.49, "Vzz_axis": "towards a neighbouring Pb", "isotope": "79Br", "quadrupole_coupling_size_MHz": 58.0, "highest_NQR_line_MHz": 30.1}}}, "ground_state": {"method": "r²SCAN+rVV10", "program": "dft", "energy_above_hull_meV_per_atom": 55, "magnetic_order": "none"}, "notes_on_the_results": {"notes": ["By Löwdin's projections, Br1's p orbital along the axis of Vzz holds 1.75 electrons, and the two across it 1.84 each on average; Br2's p orbital along the axis of Vzz holds 1.83 electrons, and the two across it 1.81 each on average; Br4's p orbital along the axis of Vzz holds 1.75 electrons, and the two across it 1.84 each on average. These counts move charge from anions to cations, so they compare only between sites with like neighbours, and to about 0.03 electron. In our tests an imbalance of under 0.2 electron followed the gradient poorly."]}, "run_times": {"this_property": ["r²SCAN+rVV10 single point with electric field gradients (18 atoms, 63 k-points): 12 s on 16 vCPUs (AMD EPYC).", "r²SCAN+rVV10 single point (18 atoms, 63 k-points): 25 s on 16 vCPUs (Intel Xeon).", "Together these used 9.9 vCPU-minutes."]}}